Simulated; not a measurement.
{"formula": "LaGaO3", "space_group": "Pnma", "property": "point defect", "of": {"defect": "La on Ga's site"}, "method": {"name": "r²SCAN supercell at one k-point, searched from several starting structures in PBEsol, corrected for its size, and set against HSE06's band edges", "program": "VASP 6.6.1, with our DFT code for the band edges and the permittivity, and pydefect 0.10.1 for the correction", "known_error": "This sort of defect wasn't checked systematically, but donors' levels deeper than 0.1 eV were 0.4 eV from measured ones on average, and anion vacancies' 0.6 eV, and localised holes were up to 0.8 eV too deep; formation energies were 0.5 eV off for Schottky and Frenkel pairs, nearly all in halides, and a like calculation of neutral oxygen vacancies was 0.8 eV off."}, "notes": ["Charges from +2 to −2 were calculated, in a supercell of 80 atoms whose images lie 11.0 Å apart. There, at one mean-value k-point, away from Γ, VASP relaxed 15 defect structures with PBEsol, and then, with r²SCAN, the best at each charge that the defect held. A relaxation stops, often at its first step in the second functional, once it is predicted to gain under 4 meV more in the first or 8 meV in the second, and that gain is counted. One that runs out of steps may have up to 50 meV left. The size correction (after Kumagai and Oba) uses a static permittivity of 25 to 31 by axis.", "Where La has a partly filled d or f shell, its levels are less sure, since r²SCAN misplaces such a shell.", "O₂ is taken as no richer than at 1000 K and 1 bar, and all else is at 0 K.", "An electron that might trap itself beside it wasn't sought. Only the nearest neighbours are listed, so longer bonds may be left out. HSE06 often makes so wide a gap too narrow, by a few tenths of an eV or, in the widest, by over 2 eV, so levels may lie further from one edge or both than is given, and one just inside the true gap may be missed. The edges' error also passes into the formation energies of charged states, and of those with a shallow or localised carrier.", "The remaining notes are on the crystal's structure and ground state.", "The gap in r²SCAN is typically 20 to 30% too narrow, by our tests."], "structure": {"cell": {"a": 5.501, "b": 7.782, "c": 5.523}, "sites": [["La", "4c", 0.0203, 0.25, 0.4947], ["Ga", "4a", 0, 0, 0], ["O", "4c", -0.0086, 0.25, 0.9307], ["O", "8d", 0.2262, 0.5371, 0.7267]], "relaxed_in": "r²SCAN", "starting_structure": "a measured one from the Crystallography Open Database"}, "values": {"host_band_gap_eV": 5.42, "stable_charges": [1, 0], "transition_levels": [{"charges": "+1/0", "above_valence_band_eV": 0.95, "below_conduction_band_eV": 4.46, "kind": "hole localised at the defect"}], "formation_energy_with_fermi_level_at_valence_band_top_eV": {"+2": 3.24, "+1": 2.82, "0": 3.77}, "formation_energy_with_fermi_level_in_mid_gap_eV": 3.77, "growth_for_these_energies": {"favours_the_defect": "most", "chemical_potentials_from_elements_at_0_K_eV": {"La": -3.82, "Ga": 0.0}, "in_equilibrium_with": ["solid La₄Ga₂O₉ from the Materials Project"]}, "opposite_growth": {"chemical_potentials_from_elements_at_0_K_eV": {"La": -4.54, "Ga": -0.16}, "in_equilibrium_with": ["solid La₃Ga₅O₁₂ from the Materials Project"], "adds_to_formation_energy_eV": 0.56}, "unpaired_electrons": {"+1": 1, "0": 0}, "capture_of_a_carrier": {"charge_before": 1, "captures": "electron", "zero_phonon_line_eV": 4.47, "relaxation_energy_eV": 1.4, "mean_phonon_energy_meV": 57, "huang_rhys_factor": 24.7, "classical_barrier_to_nonradiative_capture_eV": 1.67, "emission_peak_if_radiative_eV": 3.06, "emission_width_at_300_K_eV": 0.74}}, "ground_state": {"method": "r²SCAN", "program": "our DFT code", "energy_above_hull_meV_per_atom": 0, "magnetic_order": "none"}, "notes_on_the_results": {"notes": ["Aligned by the mean electrostatic potential, HSE06's valence-band top lies 0.76 eV below r²SCAN's, and its conduction-band bottom 0.27 eV above r²SCAN's, whose gap is 4.38 eV with the supercell's settings. Unless it is said below, a deep level stays put while those edges move, so its depth changes by that edge's shift.", "At the level (+1/0) the hole is localised on a pair of O that were 2.65 Å apart. Its energy is taken from the orbital that it empties, in the distorted cell with that orbital filled, since r²SCAN would spread it out, and moves with the valence-band top from r²SCAN to HSE06.", "At a charge of 0, it has 6 O at 2.25 Å, where Ga had 6 O at 1.98 Å. At a charge of +1 the defect has the localised hole. It is shared by two O, which close from 2.65 to 2.22 Å and hold 42% and 35% of its orbital.", "At a charge of +2 it or the atoms near it can rearrange, but the best such structure that was found misses being stable by 0.42 eV where it comes nearest: it has 6 O at 2.16 to 2.41 Å, where Ga had 6 O at 1.98 Å, and lies 0.3 Å off the site, and one O atom has moved 1.5 Å off its site.", "At a charge of +1 the defect can capture an electron from the conduction-band bottom, which frees 4.47 eV. The atoms then move, by 5.3 amu^½ Å in mass-weighted distance, and give 1.40 eV to phonons, so the emission peaks at 3.06 eV. Of that relaxation, 0.34 eV is the correction for the cell's size, mostly for the ions' polarisation beyond it. The motion and its forces are only those within the cell. By the forces that set off that motion, the phonons' mean energy is 57 meV, and so the Huang–Rhys factor is 25. That makes the band 0.67 eV wide at half its height in the cold, and 0.74 eV at 300 K. The two states' parabolas cross 1.7 eV up, which is the classical barrier to capture without light. Any error in HSE06's gap passes into these energies. Stiff modes rule the phonons' mean energy, so the Huang–Rhys factor is a lower bound. In our tests in GaN, this method's emission peaks were 0.15 to 0.9 eV too low.", "By this method a hole also traps itself in the perfect crystal, by 0.43 eV, so no more than the rest of its depth binds it to the defect."]}, "run_times": {"this_property": ["Our DFT code, r²SCAN single point (20 atoms, 36 k-points): 8 s on 4 vCPUs (AMD EPYC).", "Our DFT code, HSE06 single point with band energies (20 atoms, 24 k-points, bands at 4 k-points): 86 s on 16 vCPUs (AMD EPYC).", "Our DFT code, r²SCAN single point with band energies (20 atoms, 72 k-points, bands at 4 k-points): 15 s on 4 vCPUs (AMD EPYC).", "Our DFT code, r²SCAN DFPT Γ-point phonons, permittivity and Born charges with their ground state (20 atoms, 36 k-points, further k-points of its own for the field's response): 46 s on 16 vCPUs (AMD EPYC).", "pydefect, finite-size charge corrections, 19 runs: 2 to 3 s each on 4 vCPUs, summing to 42 s.", "Its runs, timed or not, include those on the perfect crystal, and any on an element, but not those behind its hull of competing phases."]}}